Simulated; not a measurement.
{"formula": "FeCo3Pt4", "space_group": "Pmma", "property": "Bader charges", "method": {"name": "r²SCAN, with Bader's analysis of the density", "program": "our DFT code", "known_error": "In our tests on over 100 crystals, our DFT code's and VASP's mean charges of an element differed by 0.01 e in the median, and by about 0.3 e at most, in perchlorates, where our DFT code's match a calculation with all the electrons."}, "notes": ["A Bader charge is not an oxidation state: in a salt it's usually smaller, and in an alloy it also counts how the atoms share the space.", "Our own script averages the atoms' charges, and gives any maximum of the density on a bond between two like atoms of a non-metal or metalloid to those atoms.", "Electrons between the atoms, as in an electride, count as an atom's unless the density has a maximum there.", "The values leave out spin–orbit coupling.", "The remaining notes are on the crystal's structure and ground state.", "r²SCAN puts the magnetic metals Cr, Fe and Co too low in energy beside many of their compounds, so one that has been made can seem unstable, most of all where that element is among its competing phases.", "r²SCAN can give a metal moments that are too large, or that the real one lacks, and can choose the wrong order."], "structure": {"cell": {"a": 8.664, "b": 5.397, "c": 4.62}, "sites": [["Fe", "2a", 0, 0, 0], ["Co", "2b", 0, 0.5, 0], ["Co", "2e", 0.25, 0, 0.3403], ["Co", "2f", 0.25, 0.5, 0.3319], ["Pt", "4h", 0, 0.2517, 0.5], ["Pt", "4k", 0.25, 0.2512, 0.8498]], "relaxed_in": "r²SCAN", "starting_structure": "a calculated one from the Alexandria database"}, "values": {"mean_charges_e": {"Fe": 0.86, "Co": 0.55, "Pt": -0.63}, "mean_basin_volumes_Å3": {"Fe": 9.6, "Co": 10.1, "Pt": 17.0}}, "ground_state": {"method": "r²SCAN", "program": "our DFT code", "energy_above_hull_meV_per_atom": 14, "magnetic_order": "ferromagnetic"}, "run_times": {"this_property": ["Our DFT code, r²SCAN single point with Bader charges (16 atoms, 432 k-points, spin-polarised): 79 s on 16 vCPUs (AMD EPYC)."]}}